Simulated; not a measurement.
{"formula": "Ag6ZnGa5", "space_group": "C2/m", "property": "relaxed structure and formation energy", "method": {"name": "r²SCAN", "program": "dft", "known_error": "On alloys and other crystals with few anions or none in our tests, it missed measured formation enthalpies by 0.05 eV per atom and volumes by 1.5% on average. Its competing phases and elements may have used any of our builds. Put on one zero, their energies agreed within 0.13 meV per atom in nine of ten, but about one magnetic run in fifty ended in another state."}, "notes": ["A learned potential took the relaxation's first steps, and DFT finished it. No distortion of lower symmetry was looked for, except any that an order of spins or orbitals brings, so the crystal may be unstable against one.", "The hull is built from a list of measured and predicted phases of these elements, in the same method. Most of those were relaxed by a learned potential and then loosely by DFT, which in a few left the potential's cell as it was.", "In our tests the cohesive energies of 22 transition metals missed by 0.4 eV per atom on average, and a compound carries its elements' errors in proportion.", "The states at the Fermi level are averaged over about 0.1 eV.", "A label such as Ag1 counts that element's sites, in the structure's order.", "The formation energy is relative to fcc Ag, hcp Zn and α-Ga.", "Our list of phases has no other structure of this formula, so none was compared."], "structure": {"cell": {"a": 9.197, "b": 8.625, "c": 5.231, "beta": 103.03}, "sites": [["Ag", "4i", 0.2483, 0, 0.7539], ["Ag", "8j", 0.2475, 0.1659, 0.25], ["Zn", "2a", 0, 0, 0], ["Ga", "2d", 0, 0.5, 0.5], ["Ga", "4g", 0, 0.3314, 0], ["Ga", "4h", 0, 0.1668, 0.5]], "relaxed_in": "r²SCAN", "before_relaxation": {"source": "a calculated one from the Alexandria database", "space_group": "C2/m", "cell": {"a": 9.239, "b": 8.643, "c": 5.437, "beta": 103.41}, "sites": [["Ag", "4i", 0.2462, 0, 0.7543], ["Ag", "8j", 0.2468, 0.1661, 0.2504], ["Zn", "2a", 0, 0, 0], ["Ga", "2d", 0, 0.5, 0.5], ["Ga", "4g", 0, 0.3358, 0], ["Ga", "4h", 0, 0.169, 0.5]]}}, "values": {"formation_energy_eV_per_atom": 0.043, "energy_above_hull_meV_per_atom": 64, "cohesive_energy_eV_per_atom": 2.7, "band_gap_eV": 0.0, "states_at_fermi_level_per_eV_per_atom": 0.31, "unenhanced_sommerfeld_coefficient_mJ_per_K2_per_mol_of_atoms": 0.73, "density_g_per_cm3": 8.72, "volume_Å3_per_atom": 16.84, "magnetic_order": "none", "dimensions_of_bonding": 3, "is_polar": false, "nearest_neighbours_Å": {"Ag–Ga": 2.75, "Ag–Zn": 2.76}, "neighbours": {"Ag1": "5 Ga (2 at 2.77, 2 at 2.79 and 1 at 2.92 Å), 1 Zn at 2.86 Å and 6 Ag (2 at 2.88, 2 at 2.97 and 2 at 3.00 Å) [cuboctahedron]", "Ag2": "5 Ga at 2.75 to 2.91 Å, 1 Zn at 2.76 Å and 6 Ag at 2.86 to 3.00 Å [cuboctahedron]", "Zn": "6 Ag (4 at 2.76 and 2 at 2.86 Å) and 6 Ga (2 at 2.86 and 4 at 2.98 Å) [cuboctahedron]", "Ga1": "6 Ag (4 at 2.79 and 2 at 2.92 Å) and 6 Ga (2 at 2.87 and 4 at 2.99 Å) [cuboctahedron]", "Ga2": "6 Ag (2 at 2.75, 2 at 2.79 and 2 at 2.91 Å), 1 Zn at 2.86 Å and 5 Ga (1 at 2.91, 2 at 2.98 and 2 at 2.99 Å) [cuboctahedron]", "Ga3": "6 Ag (2 at 2.77, 2 at 2.80 and 2 at 2.87 Å), 4 Ga (1 at 2.87, 1 at 2.88 and 2 at 2.98 Å) and 2 Zn at 2.98 Å [cuboctahedron]"}, "lowest_mixture_of_other_formulas": [{"formula": "Ag4ZnGa", "space_group": "Pnma", "share_of_atoms": 0.5, "formation_energy_eV_per_atom": -0.036, "structure_is_from": "Alexandria"}, {"formula": "Ga", "share_of_atoms": 0.278}, {"formula": "Ag3Ga", "space_group": "R3", "share_of_atoms": 0.222, "formation_energy_eV_per_atom": -0.014, "structure_is_by_analogy": true}], "energy_above_that_mixture_meV_per_atom": 64}, "notes_on_the_results": {"notes": ["No lower state came from starting with parallel spins."]}, "run_times": {"relaxation_and_ground_state": ["The learned potential PET-MAD, first guess at the structure, which DFT may not use (12 atoms): 13 s on 4 vCPUs (AMD EPYC).", "r²SCAN single point, 2 runs (12 atoms): 13 s (180 k-points, light settings) and 17 s (48 k-points, spin-polarised) on 4 vCPUs.", "r²SCAN single point, 3 runs (12 atoms): from 10 s (180 k-points, spin-polarised, light settings) to 14 s (480 k-points) on 16 vCPUs (AMD EPYC), summing to 37 s.", "r²SCAN relaxation, 2 runs (12 atoms): 25 s (196 k-points, 11 steps) and 32 s (480 k-points, 5 steps) on 16 vCPUs (AMD EPYC).", "r²SCAN single point with band energies (12 atoms, 256 k-points, bands at 320 k-points): 20 s on 16 vCPUs (AMD EPYC).", "Together these used 33 vCPU-minutes."]}}